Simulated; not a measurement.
{"material": "amorphous SiO₂/largely crystalline HfO₂ with an oxide layer of 75% Sc and 25% Mg", "family": "dipole layers between amorphous silica and largely crystalline hafnia", "design": {"dopant": "Mg", "codopant": "Sc", "share": 75}, "added_cations_1e14_per_cm2": {"Mg": 1.81, "Sc": 5.44}, "method": "Learned potentials made this structure. NEP89 quenched the two films, and PET-MAD relaxed them, and then, with every mass set to 25 u, melted the middle of the stack at 5000 K, held it at 3200 K for 4.5 ps, cooled it to 1400 K in 9 ps and then to 100 K, and relaxed it. r²SCAN at 500 eV (PAW, Γ point, dipole correction) then relaxed it for up to 12 steps, towards 0.12 eV/Å. Atoms tagged 0 stayed where the potentials put them, and those tagged 2 moved as one body. The undoped stacks' and crystalline oxides' values were calculated beforehand in the DFT code, with the same PAW files. A threshold shift is the vacuum step of a blank, which is the same stack with a layer of HfO₂, less this stack's.", "check_against_measurements": "This method missed its check: for six elements, differences between mean shifts were 0.32 V off, where 0.25 was allowed and predicting no change gives 0.44. That supports a large change's direction, and not its size. The other quantities are unchecked. Measured with Sc alone, in other stacks: −0.05 V for a whole film of its oxide, with fixed charge taken out (Adachi et al., ECS Transactions 11(4), 157, 2007).", "limits": "There is no silicon channel, gate metal or fixed charge, and the layer was put at the interface by hand. The potentials have no explicit long-range electrostatics. PET-MAD's energies favour large dipoles more than r²SCAN's do, so it probably exaggerates differences between layers. The slab's free faces can set its gap. The melt's height is fixed by an assumed volume for each oxide, which the added thickness mostly repeats.", "note": "This is one small glass. Its step scatters from glass to glass by 0.6 to 1.2 V, depending on the layer, so only the mean of many is a prediction. A state's shares are as the DFT code divides it among the atoms, and another division would give other shares.", "zero_of_the_shifts": "The blank only adds HfO₂ to HfO₂, which should shift nothing, yet its vacuum step lies 0.26 ± 0.05 V from that of the stack with no layer, for an unknown cause. So the zero of these shifts is unsure by about that much, and those from the blank were mostly more negative than the measured ones. This layer's mean shift is negative from the blank and positive from the stack with no layer, so the calculation doesn't show which way it moves a threshold.", "threshold_shift_of_all_cells_V": {"mean": -0.183, "standard_error": 0.07, "cells": 128, "mean_from_the_stack_with_no_layer": 0.082}, "r2SCAN": {"vacuum_step_hafnia_less_silica_eV": 0.925, "slab_gap_eV": 3.985, "highest_filled_state_shares": {"Si": 0.0, "O": 0.94, "Hf": 0.06, "Sc": 0.0, "Mg": 0.0}, "lowest_empty_state_shares": {"Si": 0.03, "O": 0.34, "Hf": 0.29, "Sc": 0.33, "Mg": 0.01}, "threshold_shift_V": -1.321, "largest_force_left_eV_per_angstrom": 0.111, "dopants": {"Mg": {"effective_coordination_number": 4.51, "oxygen_bond_angstrom": 2.052, "share_of_its_oxygens_on_Si": 0.78, "share_of_its_oxygens_on_Hf": 0.22}, "Sc": {"effective_coordination_number": 4.75, "oxygen_bond_angstrom": 2.048, "share_of_its_oxygens_on_Si": 0.6, "share_of_its_oxygens_on_Hf": 0.48}}, "Si_O_Si_bridges": 38, "oxygens_on_one_Si": 20, "O_O_bonds": 0}, "structure_from_the_learned_potentials": {"cell_angstrom": [10.5, 10.5, 29.0], "elements": "Si O O Si Si Si Si O O Si Si O Si O O O O O O Si O O Si O O O O Si O Si O Si O O O O O O Si O O O Si O Si O Si Si O Si O Si Si O O Si O O O O O O O Si O Si O O O O O O O O O O Hf O O O O O O Hf Hf O Hf Hf Hf Hf O Hf O O Hf Hf Hf O O O O O O Hf Hf O O O O O O O Hf O O Hf O O O O O Hf O Hf O O O O O O O Hf O Hf O Hf Hf O O O Hf O Hf Hf Sc O Mg Sc Mg Sc O O O O Sc O Sc O Sc O O O O", "tags": "1110011111001010100011011001101010001010101110000111001010011011011101011112112112111111121112112111212211211121221112212111221212211211211122111111111111111111111", "positions_angstrom": [[2.753, 8.22, 13.597], [3.838, 4.577, 10.158], [1.841, 6.212, 10.104], [3.596, 3.694, 6.399], [5.059, 10.08, 8.219], [9.772, 1.664, 16.88], [0.267, 6.542, 10.37], [3.696, 7.928, 14.896], [5.535, 3.014, 16.794], [9.368, 4.329, 15.382], [6.963, 6.134, 7.986], [6.933, 4.547, 8.277], [9.659, 9.372, 10.615], [4.485, 0.013, 5.008], [0.057, 1.31, 13.739], [4.47, 0.942, 7.523], [2.616, 1.674, 12.736], [0.477, 1.61, 7.666], [4.698, 9.013, 7.071], [1.615, 8.083, 6.858], [0.585, 1.741, 11.122], [10.004, 5.895, 9.123], [4.222, 6.594, 6.352], [10.276, 5.746, 11.651], [7.865, 3.733, 10.622], [10.227, 4.294, 7.008], [6.672, 10.283, 8.385], [4.733, 9.523, 11.307], [1.826, 3.915, 11.474], [5.058, 1.201, 6.005], [9.794, 4.531, 13.848], [3.952, 9.093, 5.607], [9.951, 10.458, 9.472], [4.401, 7.62, 5.071], [2.312, 8.982, 5.648], [0.42, 6.954, 6.785], [3.495, 9.108, 12.377], [8.428, 6.353, 7.284], [4.26, 3.175, 9.438], [5.656, 6.439, 7.094], [10.05, 9.998, 12.081], [4.059, 3.789, 7.946], [2.103, 2.253, 11.364], [3.182, 2.105, 10.112], [7.264, 3.301, 9.214], [4.502, 2.638, 5.555], [7.608, 0.792, 7.486], [0.862, 3.185, 7.483], [8.03, 2.126, 8.358], [7.122, 7.678, 10.799], [4.318, 7.71, 17.756], [2.222, 4.666, 10.036], [9.959, 5.845, 7.524], [2.048, 3.235, 6.383], [8.114, 8.953, 10.584], [10.395, 0.1, 7.92], [7.773, 6.799, 11.98], [1.39, 3.783, 8.91], [3.802, 5.15, 5.75], [4.412, 9.728, 9.684], [5.384, 0.39, 11.878], [8.996, 0.065, 7.057], [1.952, 8.599, 17.068], [10.006, 1.178, 12.217], [0.916, 9.347, 7.659], [2.944, 4.676, 15.837], [5.777, 2.663, 9.742], [6.887, 6.952, 9.381], [6.688, 1.162, 6.17], [0.142, 8.126, 10.412], [2.917, 7.122, 7.267], [7.836, 4.103, 15.878], [6.699, 8.382, 19.885], [4.147, 2.682, 19.681], [7.335, 9.756, 17.727], [6.89, 0.255, 23.992], [7.264, 3.358, 17.946], [8.184, 1.64, 16.835], [8.82, 6.032, 22.351], [9.872, 8.207, 17.028], [2.116, 5.907, 16.57], [10.084, 3.991, 21.61], [2.151, 4.093, 14.519], [0.901, 10.152, 18.247], [5.433, 7.152, 15.972], [10.106, 5.527, 16.227], [2.53, 7.194, 18.731], [8.382, 8.239, 18.349], [0.422, 2.293, 20.576], [5.418, 5.832, 22.861], [1.504, 3.609, 19.446], [5.698, 2.337, 21.077], [0.721, 6.033, 18.922], [3.731, 9.423, 22.819], [6.003, 10.288, 19.236], [10.491, 5.936, 21.001], [7.757, 7.61, 21.645], [4.198, 0.02, 20.051], [10.488, 1.804, 18.324], [6.324, 4.701, 18.953], [6.803, 4.833, 23.835], [3.699, 5.445, 19.131], [0.523, 7.533, 22.115], [5.65, 9.874, 22.801], [5.529, 6.501, 19.242], [5.599, 9.137, 15.637], [7.564, 2.698, 21.902], [6.309, 6.168, 21.104], [9.16, 4.034, 18.478], [3.69, 7.597, 20.424], [2.142, 2.495, 21.736], [9.191, 7.412, 20.136], [2.895, 0.567, 21.564], [6.216, 7.902, 22.971], [6.814, 6.584, 14.74], [0.648, 7.348, 15.867], [2.693, 3.425, 16.884], [6.536, 0.287, 21.184], [4.776, 4.119, 21.838], [9.555, 9.836, 19.205], [3.664, 6.563, 23.363], [3.088, 4.169, 20.664], [6.808, 6.976, 17.598], [3.636, 9.718, 16.326], [8.699, 9.289, 22.262], [10.043, 0.823, 21.706], [3.31, 0.737, 15.089], [9.055, 2.419, 23.941], [1.293, 8.567, 19.53], [1.991, 5.658, 21.329], [4.611, 1.309, 22.388], [0.488, 4.339, 17.883], [4.488, 5.14, 15.514], [8.332, 0.948, 22.822], [1.549, 9.019, 14.402], [10.371, 9.314, 21.031], [8.457, 4.074, 23.036], [6.573, 1.838, 19.196], [1.478, 0.669, 19.959], [10.495, 0.332, 16.276], [2.614, 7.691, 22.119], [1.609, 9.622, 21.867], [6.022, 3.61, 14.743], [3.994, 2.088, 17.794], [6.763, 2.469, 11.99], [10.294, 3.039, 16.043], [8.53, 4.926, 12.152], [10.151, 9.877, 14.415], [1.762, 2.009, 14.564], [1.119, 5.151, 13.073], [2.128, 6.803, 13.145], [5.73, 8.25, 11.391], [5.06, 0.366, 17.39], [8.168, 9.685, 14.547], [6.935, 0.137, 15.9], [8.492, 1.556, 12.001], [7.985, 7.776, 13.836], [2.591, 0.595, 17.556], [4.481, 1.171, 13.505], [7.288, 3.896, 13.241], [6.214, 1.564, 14.627], [9.899, 7.652, 14.324], [4.932, 3.046, 13.103]]}, "structure_after_r2SCAN": {"cell_angstrom": [10.5, 10.5, 29.0], "elements": "Si O O Si Si Si Si O O Si Si O Si O O O O O O Si O O Si O O O O Si O Si O Si O O O O O O Si O O O Si O Si O Si Si O Si O Si Si O O Si O O O O O O O Si O Si O O O O O O O O O O Hf O O O O O O Hf Hf O Hf Hf Hf Hf O Hf O O Hf Hf Hf O O O O O O Hf Hf O O O O O O O Hf O O Hf O O O O O Hf O Hf O O O O O O O Hf O Hf O Hf Hf O O O Hf O Hf Hf Sc O Mg Sc Mg Sc O O O O Sc O Sc O Sc O O O O", "tags": "1110011111001010100011011001101010001010101110000111001010011011011101011112112112111111121112112111212211211121221112212111221212211211211122111111111111111111111", "positions_angstrom": [[2.91, 8.165, 13.558], [3.876, 4.558, 10.162], [1.898, 6.187, 10.058], [3.596, 3.694, 6.399], [5.059, 10.08, 8.219], [10.0, 1.581, 16.824], [0.336, 6.537, 10.348], [3.907, 7.875, 14.812], [5.775, 2.937, 16.74], [9.587, 4.232, 15.321], [6.963, 6.134, 7.986], [6.933, 4.547, 8.277], [9.729, 9.342, 10.595], [4.485, 0.013, 5.008], [0.208, 1.24, 13.71], [4.47, 0.942, 7.523], [2.749, 1.678, 12.729], [0.477, 1.61, 7.666], [4.698, 9.013, 7.071], [1.615, 8.083, 6.858], [0.708, 1.655, 11.104], [10.022, 5.904, 9.12], [4.222, 6.594, 6.352], [10.376, 5.75, 11.642], [7.93, 3.718, 10.597], [10.227, 4.294, 7.008], [6.672, 10.283, 8.385], [4.805, 9.504, 11.28], [1.871, 3.873, 11.458], [5.058, 1.201, 6.005], [9.94, 4.394, 13.765], [3.952, 9.093, 5.607], [9.965, 10.456, 9.466], [4.401, 7.62, 5.071], [2.312, 8.982, 5.648], [0.42, 6.954, 6.785], [3.573, 9.079, 12.325], [8.428, 6.353, 7.284], [4.299, 3.168, 9.431], [5.656, 6.439, 7.094], [10.133, 9.944, 12.059], [4.059, 3.789, 7.946], [2.197, 2.218, 11.361], [3.239, 2.085, 10.084], [7.285, 3.305, 9.212], [4.502, 2.638, 5.555], [7.608, 0.792, 7.486], [0.862, 3.185, 7.483], [8.03, 2.126, 8.358], [7.188, 7.645, 10.791], [4.553, 7.646, 17.672], [2.257, 4.636, 10.027], [9.959, 5.845, 7.524], [2.048, 3.235, 6.383], [8.193, 8.901, 10.551], [10.395, 0.1, 7.92], [7.857, 6.744, 11.935], [1.39, 3.783, 8.91], [3.802, 5.15, 5.75], [4.427, 9.698, 9.671], [5.471, 0.372, 11.821], [8.996, 0.065, 7.057], [2.181, 8.519, 16.996], [10.123, 1.123, 12.207], [0.916, 9.347, 7.659], [3.144, 4.615, 15.762], [5.81, 2.661, 9.716], [6.882, 6.95, 9.369], [6.688, 1.162, 6.17], [0.238, 8.123, 10.357], [2.917, 7.122, 7.267], [8.061, 4.031, 15.831], [6.973, 8.319, 19.806], [4.411, 2.606, 19.599], [7.59, 9.681, 17.636], [7.161, 0.181, 23.911], [7.518, 3.293, 17.891], [8.414, 1.564, 16.75], [9.091, 5.958, 22.27], [10.083, 8.119, 16.925], [2.354, 5.841, 16.526], [10.355, 3.917, 21.529], [2.312, 4.069, 14.46], [1.154, 10.076, 18.187], [5.664, 7.089, 15.912], [10.377, 5.429, 16.106], [2.78, 7.109, 18.658], [8.627, 8.166, 18.278], [0.687, 2.225, 20.522], [5.688, 5.758, 22.78], [1.774, 3.521, 19.358], [5.965, 2.274, 21.006], [0.984, 5.949, 18.846], [4.001, 9.349, 22.738], [6.28, 10.225, 19.162], [10.752, 5.864, 20.936], [8.027, 7.536, 21.564], [4.47, -0.039, 19.957], [10.718, 1.723, 18.261], [6.583, 4.623, 18.906], [7.073, 4.759, 23.754], [3.966, 5.366, 19.046], [0.793, 7.458, 22.034], [5.921, 9.8, 22.72], [5.78, 6.433, 19.181], [5.824, 9.051, 15.568], [7.835, 2.624, 21.821], [6.571, 6.106, 21.02], [9.421, 3.964, 18.384], [3.965, 7.511, 20.342], [2.413, 2.421, 21.655], [9.449, 7.314, 20.046], [3.165, 0.492, 21.483], [6.486, 7.828, 22.89], [7.044, 6.479, 14.696], [0.88, 7.279, 15.795], [2.924, 3.337, 16.784], [6.806, 0.213, 21.103], [5.047, 4.044, 21.757], [9.806, 9.744, 19.127], [3.934, 6.489, 23.282], [3.352, 4.094, 20.589], [7.041, 6.906, 17.519], [3.865, 9.634, 16.278], [8.97, 9.215, 22.182], [10.314, 0.749, 21.626], [3.494, 0.664, 15.047], [9.326, 2.345, 23.86], [1.558, 8.489, 19.455], [2.262, 5.584, 21.248], [4.881, 1.235, 22.307], [0.757, 4.265, 17.809], [4.69, 5.072, 15.453], [8.603, 0.873, 22.741], [1.725, 8.955, 14.385], [10.645, 9.246, 20.965], [8.727, 4.0, 22.955], [6.862, 1.77, 19.128], [1.725, 0.586, 19.889], [10.732, 0.256, 16.219], [2.884, 7.616, 22.038], [1.88, 9.548, 21.786], [6.202, 3.579, 14.727], [4.229, 2.01, 17.726], [6.884, 2.432, 12.014], [10.523, 2.94, 15.962], [8.651, 4.88, 12.111], [10.332, 9.802, 14.39], [1.904, 1.962, 14.571], [1.231, 5.116, 13.057], [2.272, 6.752, 13.119], [5.813, 8.245, 11.381], [5.32, 0.305, 17.303], [8.366, 9.6, 14.52], [7.127, 0.094, 15.843], [8.625, 1.53, 11.977], [8.191, 7.709, 13.8], [2.845, 0.51, 17.504], [4.623, 1.154, 13.483], [7.436, 3.856, 13.201], [6.404, 1.517, 14.518], [10.105, 7.563, 14.242], [5.06, 3.042, 13.122]]}, "run_times": ["melt and quench of 2 cells with the learned potential PET-MAD, 64 runs (163 atoms): 2,967 to 6,470 s each on 4 vCPUs (AMD EPYC, Intel Xeon).", "r²SCAN relaxation, 128 runs (163 atoms): 99 to 826 s each on 16 vCPUs (AMD EPYC, Intel Xeon).", "HSE06 single point, 4 runs (163 atoms): 669 to 952 s each on 16 vCPUs (Intel Xeon)."]}